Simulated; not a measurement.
{"formula": "CrSb3(PO4)6", "space_group": "R3", "property": "band gap and magnetic moments under pressure", "method": {"name": "r²SCAN+U (U = 1 eV on Cr), from cells of slightly less and more volume with the shape and atoms relaxed, at 0 K", "program": "dft", "known_error": "In our tests of r²SCAN on nine mostly stiff crystals without moments, the gap's dE/d ln V was on average 1.0 eV from the measured one and its dE/dP 7 meV per GPa, though a soft crystal's error per GPa can be many times that, and those tests say nothing of a magnet's slopes."}, "notes": ["The slopes leave out spin–orbit coupling, which can change them.", "The remaining notes are on the crystal's structure and ground state.", "In our tests on oxides, the gap in r²SCAN with a U missed measured ones by 0.5 eV on average, and was about as often too wide as too narrow.", "r²SCAN+U can choose the wrong magnetic order, or give one to a crystal that really has none."], "caution": "Some of these results are doubtful; see the notes after them.", "values": {"gap_slope_with_pressure_meV_per_GPa": null, "gap_slope_with_log_volume_eV": null, "least_direct_gap_slope_with_log_volume_eV": -4.88, "log_moment_slope_with_log_volume": 0.0, "hydrostatic_bulk_modulus_GPa": 72.4}, "structure": {"cell": {"a": 8.295, "c": 22.231}, "sites": [["Cr", "3a", 0, 0, -0.0003], ["Sb", "3a", 0, 0, 0.2088], ["Sb", "3a", 0, 0, 0.4943], ["Sb", "3a", 0, 0, 0.7029], ["P", "9b", 0.0016, 0.7127, 0.6028], ["P", "9b", 0.0033, 0.2853, 0.0994], ["O", "9b", -0.0011, 0.8029, 0.5422], ["O", "9b", 0.0322, 0.2019, 0.4416], ["O", "9b", 0.0819, 0.22, 0.7537], ["O", "9b", 0.0819, 0.2197, 0.0511], ["O", "9b", 0.1434, 0.4611, 0.8275], ["O", "9b", 0.1638, 0.6938, 0.9297], ["O", "9b", 0.1938, 0.7527, 0.6166], ["O", "9b", 0.1978, 0.7527, 0.3187]], "relaxed_in": "r²SCAN+U (U = 1 eV on Cr)", "starting_structure": "a calculated one from the Alexandria database"}, "ground_state": {"method": "r²SCAN+U", "program": "dft", "energy_above_hull_meV_per_atom": 0, "band_gap_eV": 2.78, "band_gap_with_spin_orbit_eV": 2.79, "magnetic_order": "ferromagnetic", "kind_of_order_is_decided_in_this_method": false}, "notes_on_the_results": {"notes": ["With 2% less and more volume (steps of 0.02 in ln V), and the shape and atoms relaxed, in the same magnetic order, the pressure changes by +1.49 and −1.40 GPa, which is a bulk modulus of 72.4 GPa. Each 1% of volume changes a by 0.36% and c by 0.28%.", "The r²SCAN+U gap changes by +87 meV when squeezed and by −96 meV when stretched. Those make no single slope, as the top of the valence bands moves to another k-point when stretched. The squeezed side alone gives a dE/d ln V of −4.33 eV and the stretched side −4.81, and neither counts as a result.", "The least direct gap changes by +93 meV when squeezed and by −102 meV when stretched, so its dE/d ln V is −4.88 eV and its dE/dP is 67.3 meV per GPa.", "The integral of the spin density's size, which is 0.09 μB per atom, changes by 0.00% when squeezed and by −0.02% when stretched, so d ln m/d ln V is 0.00. The net moment doesn't change.", "The remaining notes are on the crystal's structure and ground state.", "The magnetic order is undecided, since the lowest states are too close to rank with confidence. The spins lie 8.3 Å or more apart and hardly couple, so they would be paramagnetic at all but the lowest temperatures."]}, "run_times": {"this_property": ["r²SCAN+U relaxation in a fixed cell, 5 runs (34 atoms, 98 k-points, spin-polarised): from 47 s (2 steps) to 2.0 min (7 steps) on 16 vCPUs (AMD EPYC), summing to 7.2 min.", "r²SCAN+U single point with band energies, 3 runs (34 atoms, 98 k-points, spin-polarised): from 42 s (bands at 17 k-points) to 53 s (bands at 33 k-points) on 16 vCPUs (AMD EPYC), summing to 2.4 min.", "Together these used 2.6 vCPU-hours."]}}